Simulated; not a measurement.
{"material": "amorphous Nb₀.₉Al₀.₁O₂.₄ on Ge", "family": "amorphous insulators on silicon, germanium and other cubic channels", "design": {"channel": "Ge", "host": "Nb", "guest": "Al", "share": 0.1, "nitrogen": 0}, "what": "one cell of amorphous Nb₀.₉Al₀.₁O₂.₄", "formula": "Al3Nb27O72", "method": "Quenched from the melt with the learned potential PET-MAD, which also gave the vibrations, and relaxed with its cell in r²SCAN (our DFT code). The gap with vibrations is from one snapshot, so its difference from the gap at rest is noisy. A gap is at Γ. It passes over one filled level for every 20 anions, and up to as many empty ones that are spread over fewer than ten atoms. The number of empty levels that are passed over is 0 in r²SCAN, 0 in HSE06, and in dielectric-dependent PBE0 0 at rest and 4 in the snapshot. So those four gaps may not all end on the same level. With no empty level passed over in each, and the same filled ones, the gaps would be 3.42, 4.45, 5.34 and 5.05 eV. Our DFT code is version 0.2.0, and VASP is version 6.6.1, in our patched build r10. PET-MAD gives forces in two ways, as the gradient of its energy and by a quicker direct prediction, which needn't agree with it. This cell was quenched with the gradient, and the glasses in the method's own check against measurements with the direct forces. The optical permittivity is from r²SCAN in VASP.", "check_against_measurements": {"summary": "This method failed its check, against internal photoemission from one group on 12 channels and photoemission from seven groups on silicon. Between channels, a change in the insulator's conduction edge over the channel's valence edge was 0.68 eV off (root mean square), where 0.5 was allowed and predicting no change gives 0.70. A change of insulator was 0.69 eV off for electrons, against 0.64, and 0.87 for holes, against 0.92. Without silica, both were about twice as far off as predicting no change. Against internal photoemission, the conduction edges of insulators other than silica lay 0.5 eV too low on silicon, on average, and 0.5 eV too high on germanium. Barriers for holes were 0.7 eV too high on average, and Al₂O₃'s and HfO₂'s on silicon 0.9 to 2.3 eV too high. Nine of the alloy channels weren't compared, SiGe among them. The channel's gap, which the barrier for electrons subtracts, is unchecked, as are the density, the permittivity and the bonds.", "properties": {}}, "caveats": ["By our own rule, a cell is partly crystallised if its cations' strongest Bragg peak is over half a perfect crystal's. Glassy ones have 0.15 to 0.4 of it, and some lie between.", "The hybrid's gaps of these glasses can miss those of real films by about 2 eV either way. Silica's is 9.9 eV against a measured 8.9 (Afanas'ev and Stesmans, 2000)."], "quench_ps": 13.8, "partly_crystallised": false, "density_g_cm3": 3.609, "optical_permittivity_zz": 3.792, "gap_ev": {"r2scan": 3.42, "hse06": 4.449, "dielectric_dependent_pbe0": 5.337, "dielectric_dependent_pbe0_with_vibrations": null}, "cations": {"Al": {"anions_around": 4.667, "median_bond_angstrom": 1.784}, "Nb": {"anions_around": 5.37, "median_bond_angstrom": 1.942}}, "largest_force_left_ev_angstrom": 0.027, "structure_from_learned_potential": {"lattice_angstrom": [[12.011, 0.0, 0.0], [0.0, 12.011, 0.0], [0.0, 0.0, 12.011]], "sites_fractional": [["O", 0.0044, 0.1293, 0.8271], ["Nb", 0.7705, 0.5715, 0.4215], ["Nb", 0.8151, 0.8673, 0.3467], ["O", 0.026, 0.3554, 0.8519], ["Nb", 0.2868, 0.7932, 0.3799], ["O", 0.5962, 0.1426, 0.5597], ["O", 0.7574, 0.0591, 0.8672], ["Nb", 0.8515, 0.2911, 0.3239], ["O", 0.9897, 0.5995, 0.1876], ["O", 0.7595, 0.8594, 0.5482], ["Nb", 0.9015, 0.3835, 0.6172], ["O", 0.6204, 0.979, 0.6894], ["O", 0.4206, 0.9067, 0.7066], ["O", 0.1364, 0.9224, 0.8854], ["O", 0.9446, 0.9205, 0.7534], ["Nb", 0.8842, 0.1266, 0.9402], ["O", 0.0077, 0.6966, 0.8626], ["O", 0.445, 0.6894, 0.8668], ["Nb", 0.1878, 0.0377, 0.532], ["O", 0.9417, 0.8877, 0.4354], ["O", 0.449, 0.4886, 0.5529], ["Nb", 0.5008, 0.7896, 0.7549], ["O", 0.8173, 0.4658, 0.3156], ["O", 0.9188, 0.5053, 0.7433], ["O", 0.651, 0.8247, 0.3062], ["O", 0.9135, 0.4874, 0.9877], ["O", 0.2365, 0.7375, 0.8341], ["O", 0.8776, 0.9017, 0.2134], ["O", 0.5342, 0.9535, 0.4902], ["O", 0.8368, 0.0495, 0.6062], ["Nb", 0.1458, 0.5972, 0.1864], ["O", 0.1278, 0.6222, 0.6808], ["Nb", 0.3954, 0.5385, 0.8875], ["O", 0.2376, 0.3575, 0.7298], ["O", 0.4218, 0.7069, 0.4291], ["O", 0.0905, 0.0158, 0.2311], ["O", 0.831, 0.7048, 0.3726], ["Nb", 0.6474, 0.1506, 0.1391], ["O", 0.913, 0.3464, 0.1735], ["Nb", 0.358, 0.3725, 0.6332], ["O", 0.5748, 0.0728, 0.0093], ["O", 0.1678, 0.5371, 0.3412], ["O", 0.2191, 0.7289, 0.2596], ["O", 0.1576, 0.2342, 0.1628], ["O", 0.1875, 0.8874, 0.6697], ["Nb", 0.1164, 0.7659, 0.9435], ["Nb", 0.7027, 0.0207, 0.5506], ["O", 0.1643, 0.1456, 0.4206], ["O", 0.3835, 0.6872, 0.6574], ["Nb", 0.6445, 0.434, 0.0109], ["Nb", 0.237, 0.3265, 0.0464], ["O", 0.0125, 0.4921, 0.5207], ["Nb", 0.1185, 0.2635, 0.7805], ["O", 0.588, 0.7153, 0.6456], ["O", 0.4928, 0.1066, 0.7943], ["Nb", 0.6052, 0.0208, 0.8661], ["O", 0.776, 0.1014, 0.0908], ["O", 0.2239, 0.7276, 0.5054], ["Nb", 0.4987, 0.632, 0.5358], ["O", 0.9745, 0.0569, 0.0423], ["O", 0.0363, 0.3056, 0.6344], ["O", 0.4067, 0.8826, 0.3047], ["O", 0.0459, 0.3251, 0.3544], ["O", 0.6173, 0.5943, 0.433], ["Nb", 0.5488, 0.9344, 0.3377], ["Nb", 0.4786, 0.0708, 0.6382], ["O", 0.9308, 0.157, 0.2975], ["O", 0.3714, 0.2975, 0.0832], ["Al", 0.8797, 0.4032, 0.8586], ["O", 0.8441, 0.306, 0.4793], ["Nb", 0.9093, 0.8817, 0.5958], ["Nb", 0.0889, 0.1602, 0.2795], ["O", 0.8592, 0.2725, 0.9532], ["Al", 0.9973, 0.9484, 0.1376], ["Nb", 0.2297, 0.735, 0.672], ["Nb", 0.8856, 0.4897, 0.1336], ["O", 0.5646, 0.0608, 0.2412], ["O", 0.9381, 0.7359, 0.6347], ["O", 0.7308, 0.004, 0.3892], ["O", 0.2042, 0.2395, 0.918], ["Nb", 0.1219, 0.429, 0.4402], ["O", 0.2564, 0.3778, 0.5098], ["O", 0.2751, 0.4681, 0.946], ["Nb", 0.0816, 0.9928, 0.7603], ["O", 0.4225, 0.2393, 0.6352], ["O", 0.5051, 0.5017, 0.9928], ["O", 0.5832, 0.8657, 0.874], ["O", 0.7261, 0.4392, 0.8873], ["Al", 0.988, 0.6318, 0.7285], ["O", 0.1865, 0.6636, 0.0481], ["O", 0.0451, 0.8338, 0.0651], ["O", 0.3422, 0.0544, 0.5617], ["O", 0.7172, 0.2416, 0.2691], ["O", 0.8306, 0.32, 0.7324], ["O", 0.4299, 0.46, 0.7641], ["O", 0.6203, 0.2915, 0.0645], ["O", 0.8009, 0.5154, 0.5564], ["O", 0.2129, 0.9266, 0.425], ["O", 0.1724, 0.117, 0.6944], ["O", 0.0427, 0.9956, 0.5835], ["O", 0.7257, 0.5156, 0.1154], ["O", 0.1782, 0.4574, 0.1374]]}, "structure_after_r2scan": {"lattice_angstrom": [[12.667, -0.351, 0.321], [-0.351, 11.672, 0.047], [0.321, 0.047, 11.66]], "sites_fractional": [["O", 0.0044, 0.1382, 0.8176], ["Nb", 0.7613, 0.5608, 0.4392], ["Nb", 0.8018, 0.8625, 0.3537], ["O", 0.0395, 0.3676, 0.852], ["Nb", 0.3034, 0.7984, 0.3663], ["O", 0.6048, 0.1403, 0.5752], ["O", 0.738, 0.0698, 0.86], ["Nb", 0.8523, 0.2811, 0.3295], ["O", 0.0071, 0.5893, 0.2095], ["O", 0.7569, 0.8518, 0.5608], ["Nb", 0.9064, 0.3819, 0.6206], ["O", 0.6049, 0.955, 0.7019], ["O", 0.4051, 0.9169, 0.7032], ["O", 0.1228, 0.9275, 0.879], ["O", 0.9316, 0.9272, 0.7603], ["Nb", 0.8721, 0.1213, 0.9249], ["O", 0.0123, 0.6973, 0.8533], ["O", 0.447, 0.6862, 0.8629], ["Nb", 0.1936, 0.0286, 0.526], ["O", 0.9238, 0.9063, 0.4313], ["O", 0.4157, 0.5054, 0.5231], ["Nb", 0.4949, 0.8091, 0.7518], ["O", 0.8104, 0.4605, 0.3266], ["O", 0.9264, 0.5052, 0.7454], ["O", 0.648, 0.8123, 0.3163], ["O", 0.9288, 0.4944, 0.9982], ["O", 0.2369, 0.7523, 0.8339], ["O", 0.8582, 0.8903, 0.2095], ["O", 0.5243, 0.9581, 0.5015], ["O", 0.8275, 0.0535, 0.6122], ["Nb", 0.1584, 0.5868, 0.1934], ["O", 0.132, 0.6332, 0.6695], ["Nb", 0.425, 0.5271, 0.8766], ["O", 0.2439, 0.3717, 0.7246], ["O", 0.4537, 0.7435, 0.4205], ["O", 0.066, 0.0094, 0.2169], ["O", 0.8227, 0.7004, 0.3855], ["Nb", 0.6524, 0.1554, 0.1487], ["O", 0.9126, 0.3494, 0.1812], ["Nb", 0.3536, 0.3725, 0.612], ["O", 0.5672, 0.1031, 0.0173], ["O", 0.1665, 0.5295, 0.3555], ["O", 0.2531, 0.7132, 0.2464], ["O", 0.1477, 0.2297, 0.1566], ["O", 0.1861, 0.8932, 0.6545], ["Nb", 0.1098, 0.7649, 0.9427], ["Nb", 0.6986, 0.0131, 0.5676], ["O", 0.1579, 0.1329, 0.4106], ["O", 0.387, 0.6985, 0.6594], ["Nb", 0.6662, 0.4513, 0.0212], ["Nb", 0.2443, 0.3187, 0.0408], ["O", 0.004, 0.4987, 0.5206], ["Nb", 0.1219, 0.2729, 0.775], ["O", 0.5789, 0.7252, 0.6456], ["O", 0.4906, 0.1151, 0.7883], ["Nb", 0.5884, 0.038, 0.8749], ["O", 0.7659, 0.1004, 0.0836], ["O", 0.2598, 0.7228, 0.4995], ["Nb", 0.4918, 0.6451, 0.5328], ["O", 0.9442, 0.0305, 0.0182], ["O", 0.0483, 0.3195, 0.6212], ["O", 0.4133, 0.9, 0.2902], ["O", 0.0424, 0.3159, 0.36], ["O", 0.6159, 0.581, 0.4573], ["Nb", 0.5492, 0.9198, 0.348], ["Nb", 0.4702, 0.0734, 0.6298], ["O", 0.9241, 0.1475, 0.2975], ["O", 0.3642, 0.2734, 0.0755], ["Al", 0.8981, 0.403, 0.8701], ["O", 0.8478, 0.2961, 0.4901], ["Nb", 0.9018, 0.8861, 0.5982], ["Nb", 0.0774, 0.1529, 0.2784], ["O", 0.8774, 0.2678, 0.9642], ["Al", 0.9748, 0.9382, 0.1286], ["Nb", 0.2385, 0.7456, 0.6731], ["Nb", 0.8939, 0.5004, 0.1482], ["O", 0.5769, 0.0499, 0.2508], ["O", 0.941, 0.7395, 0.6274], ["O", 0.7204, 0.9982, 0.4021], ["O", 0.2002, 0.2367, 0.9079], ["Nb", 0.1123, 0.4157, 0.4568], ["O", 0.2483, 0.3602, 0.5026], ["O", 0.3037, 0.4615, 0.9435], ["Nb", 0.0693, 0.9982, 0.7551], ["O", 0.4216, 0.2387, 0.6129], ["O", 0.5362, 0.5003, 0.9739], ["O", 0.5392, 0.8861, 0.8965], ["O", 0.7533, 0.434, 0.8996], ["Al", 0.9963, 0.6354, 0.7148], ["O", 0.1688, 0.6575, 0.0448], ["O", 0.0304, 0.821, 0.0661], ["O", 0.3379, 0.055, 0.5458], ["O", 0.7213, 0.2317, 0.2855], ["O", 0.8546, 0.3038, 0.7473], ["O", 0.4437, 0.46, 0.7372], ["O", 0.6369, 0.3126, 0.0952], ["O", 0.797, 0.5021, 0.5734], ["O", 0.2132, 0.9163, 0.4087], ["O", 0.1674, 0.123, 0.6814], ["O", 0.0407, 0.987, 0.5821], ["O", 0.7471, 0.5414, 0.1204], ["O", 0.2028, 0.4514, 0.1427]]}, "notes_on_the_results": {"why_null": "Values of dielectric_dependent_pbe0_with_vibrations that aren't known to be sound are left out."}, "run_times": ["r²SCAN and HSE06 on the channel's crystal in our DFT code (8 atoms): 44 s on 16 vCPUs (Intel Xeon).", "melt and quench of the insulator on the channel with PET-MAD, 10 runs (233 atoms): 970 to 1,464 s each on 16 vCPUs (AMD EPYC).", "r²SCAN relaxation of the stack in our DFT code, 10 runs (233 atoms): 379 to 1,025 s each on 16 vCPUs (AMD EPYC, Intel Xeon).", "melt, quench and vibrations of the glass with PET-MAD, on its energy's gradient, 6 runs (102 atoms): 2,949 to 3,103 s each on 4 vCPUs (AMD EPYC).", "r²SCAN relaxation of the glass in our DFT code, 6 runs (102 atoms): 189 to 676 s each on 16 vCPUs (AMD EPYC, Intel Xeon).", "levels of the glass in our DFT code, once with HSE06 and twice with dielectric-dependent PBE0, 6 runs (102 atoms): 336 to 571 s each on 16 vCPUs (AMD EPYC, Intel Xeon)."]}